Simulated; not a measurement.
{"formula": "YAuTe2", "space_group": "Cm", "property": "refractive index and optical absorption", "method": {"name": "r²SCAN+rVV10 by independent particles, moved to HSE06's gap, without excitons, local fields, phonons or spin–orbit coupling", "program": "dft", "known_error": "In our tests on 54 crystals with direct gaps over 1.2 eV, it missed the refractive index measured below the gap by 3% on average, while Abbe numbers were about a quarter too high, and absorption near the edge was often only half the measured."}, "notes": ["If p, d or f levels of Au and Te form a band edge, spin–orbit coupling mixes them, which can brighten a weak or forbidden transition, though not one that parity forbids, and can shrink the spread between polarisations.", "The onsets share the error of HSE06's gap. In our tests on 150 semiconductors to which it gave 1 to 4 eV, HSE06 missed the measured gap by 0.3 eV on average, and was up to about 1 eV too narrow in ionic ones.", "The remaining notes are on the crystal's structure and ground state.", "Without spin–orbit coupling, a narrow gap in r²SCAN+rVV10 of a compound of Sb, Te, Hg or Tl can be too wide as well as too narrow.", "With spin–orbit coupling a gap in r²SCAN+rVV10 is usually too narrow, so it needn't be nearer the real one than the gap without."], "caution": "Some of these results are doubtful; see the notes after them.", "structure": {"cell": {"a": 14.331, "b": 8.097, "c": 4.15, "beta": 105.75}, "sites": [["Y", "2a", 0, 0, 0], ["Y", "2a", 0.4165, 0, 0.9648], ["Au", "4b", 0.0662, 0.2734, 0.4915], ["Te", "2a", 0.1758, 0, 0.7424], ["Te", "2a", 0.6353, 0, 0.1261], ["Te", "4b", 0.3732, 0.2702, 0.4264]], "relaxed_in": "r²SCAN+rVV10", "starting_structure": "a calculated one from the Alexandria database"}, "values": {"refractive_index_at_long_wavelengths": 3.44, "electronic_permittivity": 11.8, "refractive_index_at_589_nm": 4.37, "refractive_index_at_589_nm_by_polarisation": {"at 44° from a": 4.12, "at 28° from c": 4.28, "along b": 4.68}, "birefringence_at_long_wavelengths": 0.214, "birefringence_at_589_nm": 0.556, "abbe_number": null, "onset_of_direct_absorption_at_1_per_μm_eV": 1.35, "onset_above_band_gap_eV": 0.26, "onset_of_direct_absorption_at_10_per_μm_eV": 1.92, "direct_absorption_at_589_nm_per_μm": 15, "efficiency_of_an_ideal_solar_cell_0.5_μm_thick_by_direct_absorption_percent": 26.5}, "ground_state": {"method": "r²SCAN+rVV10", "program": "dft", "energy_above_hull_meV_per_atom": 58, "magnetic_order": "none"}, "notes_on_the_results": {"notes": ["Every transition is moved up by 0.29 eV, which makes the least direct gap 1.08 eV, as in HSE06. That is also its band gap.", "The transition across r²SCAN+rVV10's least direct gap, at Γ, is weak: its Kane energy 2|p|²/m is 0.04 eV, as a mean over polarisations. The first transition at that point whose mean Kane energy is 1 eV or more lies 0.41 eV higher.", "Some polarisation reaches 1 per μm at 1.26 eV, and at 1.42 eV all of them do, a spread of 0.16 eV. The first polarisation lies at 49° from c and the last along a, 59° apart.", "Up to 8 eV, the mean ε₂, smoothed by 0.1 eV, has a peak of 17 at 3.3 eV.", "Light of 589 nm lies above the direct gap, so the index there is the real part of a complex one, which we haven't tested and which can change fast with the wavelength. The mean index rises by 0.0073 from 656 to 486 nm, for an Abbe number of 461.4, which doesn't count, since the crystal absorbs at or near those wavelengths.", "Sunlight (AM1.5G) offers 44.5 mA/cm² above the band gap of 1.08 eV, of which a film 500 nm thick on a mirror, with no reflection at its front, absorbs 36.6. With only the radiative loss of a perfect absorber with that gap, a film's efficiency would be 26.5%.", "Spin–orbit coupling, which is left out, narrows the least direct gap by 0.14 eV, and may move the onsets by as much.", "The remaining notes are on the crystal's structure and ground state.", "Another structure of this formula, one from Alexandria in space group Cm too but with its atoms arranged differently, lies 15 meV per atom below the crystal."]}, "run_times": {"this_property": ["HSE06 single point with band energies (8 atoms, 75 k-points, bands at 6 k-points): 33 s on 16 vCPUs (AMD EPYC).", "r²SCAN+rVV10 single point with independent-particle optics (8 atoms, 135 k-points, 114 bands, k·p interpolation between the k-points): 99 s on 4 vCPUs (AMD EPYC).", "r²SCAN+rVV10 single point with independent-particle optics (8 atoms, 135 k-points, 1 k-point for the optics, 24 empty bands): 58 s on 4 vCPUs (AMD EPYC).", "Together these used 19 vCPU-minutes."]}}